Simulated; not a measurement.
{"formula": "LiBeN", "space_group": "P2_1/c", "property": "electric field gradients and quadrupole couplings", "method": {"name": "r²SCAN", "program": "dft", "known_error": "In our tests on 74 crystals, 83 quadrupole couplings of various elements lay typically 10% from the measured ones, and within 25% four times in five, though small ones can be far off."}, "notes": ["The gradients are for atoms at rest. Vzz is the tensor's principal value of largest size. A coupling is the size of eQVzz/h, for the isotope's tabulated quadrupole moment Q (Stone, IAEA, INDC(NDS)-0833, 2021).", "The remaining notes are on the crystal's structure and ground state.", "The gap in r²SCAN is typically 20 to 30% too narrow, by our tests."], "caution": "Some of these results are doubtful; see the notes after them.", "structure": {"cell": {"a": 4.518, "b": 4.722, "c": 5.777, "beta": 125.09}, "sites": [["Li", "4e", 0.1763, 0.042, 0.4119], ["Be", "4e", 0.4189, 0.6073, 0.6071], ["N", "4e", 0.3482, 0.6958, 0.3001]], "relaxed_in": "r²SCAN", "starting_structure": "a measured one from the Crystallography Open Database"}, "values": {"sites": {"Li": {"Vzz_1e21_V_per_m2": 0.22, "asymmetry": 0.84, "isotope": "7Li", "quadrupole_coupling_size_MHz": 0.21, "highest_NQR_line_MHz": 0.117}, "Be": {"Vzz_1e21_V_per_m2": 1.19, "asymmetry": 0.22, "isotope": "9Be", "quadrupole_coupling_size_MHz": 1.52, "highest_NQR_line_MHz": 0.766}, "N": {"Vzz_1e21_V_per_m2": 1.6, "asymmetry": 0.33, "Vzz_axis": "at 74° to its shortest bond (to Be)", "isotope": "14N", "quadrupole_coupling_size_MHz": 0.79, "highest_NQR_line_MHz": 0.657}}}, "ground_state": {"method": "r²SCAN", "program": "dft", "energy_above_hull_meV_per_atom": 0, "magnetic_order": "none"}, "notes_on_the_results": {"notes": ["By Löwdin's projections, N's p orbital along the axis of Vzz holds 1.52 electrons, and the two across it 1.51 each on average. These counts move charge from anions to cations, so they compare only between sites with like neighbours, and to about 0.03 electron. In our tests an imbalance of under 0.2 electron followed the gradient poorly.", "Where the asymmetry is near 1, Vzz's sign and axis say little.", "The remaining notes are on the crystal's structure and ground state.", "Only estimates put some other structures of this formula higher, so one may still be lower. They rest partly on a stored DFT result in the DFT code's r²SCAN+rVV10, shifted by a fit to the scale of the DFT code's r²SCAN, and partly on structures that a learned potential relaxed, and DFT didn't."]}, "run_times": {"this_property": ["r²SCAN single point with electric field gradients (12 atoms, 384 k-points): 4 s on 4 vCPUs (AMD EPYC).", "r²SCAN single point (12 atoms, 384 k-points): 6 s on 4 vCPUs (AMD EPYC).", "Together these used 40 vCPU-seconds."]}}